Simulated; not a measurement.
{"formula": "Ag2AlTi2S6", "space_group": "C2/m", "property": "electric field gradients and quadrupole couplings", "method": {"name": "r²SCAN", "program": "dft", "known_error": "In our tests on 74 crystals, none a known magnet or with a U, 83 quadrupole couplings lay typically 10% from the measured ones, but small ones can be far off, and in four salts with nearly degenerate d orbitals Fe's Mössbauer splittings were mostly 1.6 to 3 times too large."}, "notes": ["The gradients are for atoms at rest. Vzz is the tensor's principal value of largest size. A coupling is the size of eQVzz/h, for the isotope's tabulated quadrupole moment Q (Stone, IAEA, INDC(NDS)-0833, 2021). A site's number counts its element's sites in the structure's order.", "The gradients are those of the magnetic state, whose order, uneven filling of the orbitals or slight distortion can give a site a gradient or an asymmetry that the structure's symmetry forbids. Where it makes a site's atoms differ, the largest is given. An NQR line leaves out the hyperfine field of that order, which would split it.", "The remaining notes are on the crystal's structure and ground state.", "r²SCAN can choose the wrong magnetic order, or give one to a crystal that really has none."], "caution": "Some of these results are doubtful; see the notes after them.", "structure": {"cell": {"a": 6.095, "b": 10.654, "c": 8.071, "beta": 124.49}, "sites": [["Ag", "4g", 0, 0.1433, 0], ["Al", "2c", 0, 0, 0.5], ["Ti", "4h", 0, 0.3502, 0.5], ["S", "4i", 0.4942, 0, 0.719], ["S", "8j", 0.009, 0.1645, 0.3049]], "relaxed_in": "r²SCAN", "starting_structure": "a calculated one from the Alexandria database"}, "values": {"sites": {"Ag": {"Vzz_1e21_V_per_m2": -15.5, "asymmetry": 0.33}, "Al": {"Vzz_1e21_V_per_m2": 1.61, "asymmetry": 0.14, "Vzz_axis": "towards a neighbouring S", "isotope": "27Al", "quadrupole_coupling_size_MHz": 5.72, "highest_NQR_line_MHz": 1.71}, "Ti": {"Vzz_1e21_V_per_m2": 3.52, "asymmetry": 0.56, "isotope": "49Ti", "quadrupole_coupling_size_MHz": 21.0, "highest_NQR_line_MHz": 4.36}, "S1": {"Vzz_1e21_V_per_m2": -3.18, "asymmetry": 0.99, "isotope": "33S", "quadrupole_coupling_size_MHz": 5.34, "highest_NQR_line_MHz": 3.08}, "S2": {"Vzz_1e21_V_per_m2": 3.32, "asymmetry": 0.68, "isotope": "33S", "quadrupole_coupling_size_MHz": 5.57, "highest_NQR_line_MHz": 2.99}}}, "ground_state": {"method": "r²SCAN", "program": "dft", "energy_above_hull_meV_per_atom": 76, "magnetic_order": "antiferromagnetic"}, "notes_on_the_results": {"notes": ["By Löwdin's projections, Al's p orbital along the axis of Vzz holds 0.56 electrons, and the two across it 0.59 each on average. These counts move charge from anions to cations, so they compare only between sites with like neighbours, and to about 0.03 electron. In our tests an imbalance of under 0.2 electron followed the gradient poorly.", "Where the asymmetry is near 1, Vzz's sign and axis say little.", "The remaining notes are on the crystal's structure and ground state.", "The crystal's relaxation moved far from the starting structure.", "Without a U, the gap in r²SCAN of a compound with moments on an open d shell can be several times too narrow."]}, "run_times": {"this_property": ["r²SCAN single point with electric field gradients (22 atoms, 96 k-points, spin-polarised): 52 s on 16 vCPUs (Intel Xeon).", "r²SCAN single point (22 atoms, 96 k-points, spin-polarised): 2.0 min on 16 vCPUs (Intel Xeon).", "Together these used 47 vCPU-minutes."]}}